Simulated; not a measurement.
{"formula": "RhH", "space_group": "Fm-3m", "property": "band gap", "method": {"name": "HSE06, without phonons or spin–orbit coupling", "program": "dft", "known_error": "In our tests HSE06 closed several narrow gaps, of up to 0.3 eV, and an optical one of 0.75 eV. A zero can also be false where the real crystal has a lower symmetry."}, "notes": ["The run keeps the crystal's symmetry, so it could miss a gap that needs orbitals or charges to order.", "An atomic sphere holds only a third to three quarters of a 4d or 5d ion's spin.", "The remaining notes are on the crystal's structure and ground state.", "r²SCAN can give a metal moments that are too large, or that the real one lacks, and can choose the wrong order."], "caution": "The crystal's structure or ground state is in some doubt; see the notes after the results.", "structure": {"cell": {"a": 4.02}, "sites": [["Rh", "4a", 0, 0, 0], ["H", "4b", 0.5, 0.5, 0.5]], "relaxed_in": "r²SCAN", "starting_structure": "a calculated one from the Materials Project"}, "values": {"band_gap_eV": 0.0, "sizes_of_the_largest_moments_within_atomic_spheres_μB": {"Rh": 0.85}}, "ground_state": {"method": "r²SCAN", "program": "dft", "energy_above_hull_meV_per_atom": 73, "band_gap_eV": 0.0, "magnetic_order": "ferromagnetic"}, "notes_on_the_results": {"notes": ["Neither spin has a gap at the Fermi level in HSE06.", "The remaining notes are on the crystal's structure and ground state.", "The ground state leaves out spin–orbit coupling, which is strong on Rh, and can change or remove the moments, and with them the order and any gap."]}, "run_times": {"this_property": ["HSE06 single point with band energies, 2 runs (2 atoms, 10×10×10 k-mesh, bands at 5 k-points, spin-polarised): 37 to 42 s each on 16 vCPUs (AMD EPYC).", "PBEsol+U single point, 2 runs (2 atoms, 5×5×5 k-mesh, spin-polarised): 1 to 2 s each on 4 vCPUs (AMD EPYC).", "PBEsol+U search for the lowest filling of the orbitals (2 atoms, 5×5×5 k-mesh, spin-polarised, light settings): 7 s on 4 vCPUs (AMD EPYC).", "Together these used 22 vCPU-minutes."]}}